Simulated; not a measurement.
{"formula": "LaPO4", "space_group": "P6_222", "property": "electronic permittivity and Born charges", "method": {"name": "HSE06 perturbation theory, with the ions held, on the structure from r²SCAN", "program": "dft", "known_error": "In our tests of HSE06 on 19 crystals without moments, the electronic permittivity was typically 2% from the measured one, and at worst 35% too low."}, "notes": ["Those differ slightly, which adds to the error of any difference between the runs, and can by itself fail a check.", "The indices and the reflectance, at normal incidence, hold well below the gap and above the vibrations, and the polarisability is by Clausius and Mossotti's relation. A single permittivity is a mean over directions, and the single index and the reflectance follow from the mean electronic permittivity. The principal indices are listed lowest first, and the birefringence is their spread.", "Tensors have x along a and y in the plane of a and b, and a Born tensor is that of the atom at its site's listed position, with a row for each direction of the field.", "The structure's stability wasn't tested in HSE06.", "The remaining notes are on the crystal's structure and ground state.", "A real form can lie above another if it is made at high pressure or temperature. DFT can also misrank two forms, as r²SCAN puts rutile above anatase, and hcp Co above bcc.", "The gap in r²SCAN is typically 20 to 30% too narrow, by our tests."], "caution": "Some of these results are doubtful; see the notes after them.", "values": {"electronic_permittivity": 2.67, "refractive_index": 1.63, "principal_refractive_indices": [1.606, 1.606, 1.691], "birefringence": 0.086, "reflectance_below_the_gap": 0.058, "electronic_polarisability_Å3_per_formula_unit": 8.35, "electronic_permittivity_tensor": [[2.58, 0, 0], [0, 2.58, 0], [0, 0, 2.86]], "born_charges_e": [{"site": "La", "mean": 4.06, "tensor": [[3.05, 0, 0], [0, 4.91, 0], [0, 0, 4.23]]}, {"site": "P", "mean": 3.52, "tensor": [[2.71, 0, 0], [0, 3.69, 0], [0, 0, 4.17]]}, {"site": "O", "mean": -1.9, "tensor": [[-2.67, 0.05, -0.39], [-0.06, -0.92, 0.02], [-0.42, 0.08, -2.1]]}]}, "measured": ["Measured on LaPO4 (monazite, P21/c): refractive index 1.84 (at 589 nm, greatest principal value).", "Measured on LaPO4 (monazite, P21/c): refractive index 1.785 (at 589 nm, least principal value)."], "structure": {"cell": {"a": 7.239, "c": 6.464}, "sites": [["La", "3c", 0.5, 0, 0], ["P", "3d", 0.5, 0, 0.5], ["O", "12k", 0.136, 0.4477, 0.3121]], "relaxed_in": "r²SCAN", "starting_structure": "a calculated one from the Materials Project"}, "ground_state": {"method": "r²SCAN", "program": "dft", "energy_above_hull_meV_per_atom": 36, "magnetic_order": "none"}, "notes_on_the_results": {"notes": ["The field's k-mesh was a little too coarse. So HSE06's response is corrected by two thirds of the change that r²SCAN shows from that mesh to a converged one, since HSE06's electronic permittivity changed by about that share in our tests. Uncorrected, the mean electronic permittivity is 2.67.", "The remaining notes are on the crystal's structure and ground state.", "The crystal lies 36 meV per atom above another structure of this formula, a measured one (COD 9001647) in space group P2_1/c."]}, "run_times": {"this_property": ["HSE06 single point (18 atoms, 12 k-points): 13 s on 16 vCPUs (AMD EPYC).", "HSE06 DFPT permittivity and Born charges with their ground state (18 atoms, 12 k-points): 5.2 min on 16 vCPUs (AMD EPYC).", "r²SCAN DFPT permittivity and Born charges with their ground state (18 atoms, 12 k-points): 61 s on 4 vCPUs (AMD EPYC).", "r²SCAN DFPT permittivity and Born charges with their ground state (18 atoms, 4×4×4 k-mesh, further k-points of its own for the field's response): 13 s on 16 vCPUs (AMD EPYC).", "Together these used 95 vCPU-minutes."]}}